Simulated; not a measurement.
{"formula": "CsAgGa2I8", "space_group": "P-3", "property": "Bader charges", "method": {"name": "r²SCAN+rVV10, with Bader's analysis of the density", "program": "our DFT code", "known_error": "In our tests on over 100 crystals, our DFT code's and VASP's mean charges of an element differed by 0.01 e in the median, and by about 0.3 e at most, in perchlorates, where our DFT code's match a calculation with all the electrons."}, "notes": ["Sites are numbered by element in the order of the structure's list, and are given only where an element's atoms differ by 0.05 e or more.", "A Bader charge is not an oxidation state: in a salt it's usually smaller, and in an alloy it also counts how the atoms share the space.", "Our own script averages the atoms' charges, and gives any maximum of the density on a bond between two like atoms of a non-metal or metalloid to those atoms.", "The values leave out spin–orbit coupling.", "The remaining notes are on the crystal's structure and ground state.", "r²SCAN+rVV10 puts Cu's and Ag's filled d levels too high, so such a compound's gap is typically 1 to 2 eV too narrow, and can close.", "With spin–orbit coupling a gap in r²SCAN+rVV10 is usually too narrow, so it needn't be nearer the real one than the gap without."], "structure": {"cell": {"a": 7.258, "c": 10.356}, "sites": [["Cs", "1a", 0, 0, 0], ["Ag", "1b", 0, 0, 0.5], ["Ga", "2d", "1/3", "2/3", 0.2504], ["I", "2d", "1/3", "2/3", 0.0037], ["I", "6g", -0.006, 0.332, 0.3271]], "relaxed_in": "r²SCAN+rVV10", "starting_structure": "a calculated one from the Alexandria database"}, "values": {"mean_charges_e": {"Cs": 0.85, "Ag": 0.41, "Ga": 1.04, "I": -0.42}, "charges_of_unlike_sites_e": {"I1": -0.46, "I2": -0.4}, "mean_basin_volumes_Å3": {"Cs": 42.0, "Ag": 20.9, "Ga": 15.5, "I": 47.3}}, "ground_state": {"method": "r²SCAN+rVV10", "program": "our DFT code", "energy_above_hull_meV_per_atom": 2, "magnetic_order": "none"}, "run_times": {"this_property": ["Our DFT code, r²SCAN+rVV10 single point with Bader charges (12 atoms, 81 k-points): 48 s on 4 vCPUs (Intel Xeon)."]}}